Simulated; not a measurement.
{"series": "A molecule breaks one of a surface atom's bonds (the etchant: Cl₂; the proton's relay: none; the atom's end groups: F₃; the atom's bonds to the solid: 1; the earlier steps: 1 × HF; the kind of bond: one to the solid)", "what_changes": "the surface and its site", "about": "These values are gathered from the members' own records, and the series may have further members that aren't given here. A pair of members is compared in the methods that have both. The methods disagree on it if two put it in opposite orders, each by more than any stated margin, and it's otherwise too close to tell if one is within that margin. Signs are counted likewise. A percentage is null where the mean size is within the margin. Agreement between methods doesn't show that they're right.", "quantities": [{"quantity": "the barrier from the lowest earlier minimum on the surface to the saddle, in eV", "methods_and_checks": ["Plane-wave PAW DFT on slabs in the DFT code, with no zero-point terms. A learned potential proposed the structures, r²SCAN+rVV10 converged them, and any other method is a single point on those. Where 17 saddles from the same search were set against experiments, mostly for small molecules on silicon and metals, r²SCAN+rVV10's energy from the gas was off by 0.38 eV on average (70% of their mean size), and too low in 16. Against seven measured activation energies of eliminations from silanes, halodisilanes and germanes in the gas, r²SCAN+rVV10 with zero-point terms was off by 0.18 eV on average (8%), and missed our mark on the changes between like reactions (0.28 eV off, or about 100% of their mean size). On those molecules ωB97M-V (7%) and CCSD(T) (5%) met our marks. The highest step of one atom's removal didn't predict the measured activation energies of eight whole etches of Si and SiO₂, and missed our mark. Three of those, all by halogens or their atoms, had a stage for which no path to a stable product was found, and the other five were off by 0.8 eV on average (about 80%). RPBE has no dispersion term, so can put a state that dispersion binds, as it does a large adsorbed molecule, far too high. The methods' agreement is therefore also counted without it. A value “on a cluster” is a hybrid's on the slab, corrected to the named method on a cluster that is cut from it, and so isn't independent of that hybrid's."], "members": [{"member": "amorphous SiO₂ with 4.1 F per nm²; site 2; (*O)SiF₃; bond to *O (a back bond)", "note": "Its own record lists a doubt.", "r²SCAN+rVV10": 3.09, "HSE06-D3(BJ)": 3.51, "rev-vdW-DF2": 2.98, "RPBE": 3.46}, {"member": "α-quartz SiO₂(0001) with 9.7 F per nm²; site 1; (*O)SiF₃; bond to *O (a back bond)", "note": "Its own record lists a doubt.", "r²SCAN+rVV10": 2.77, "CCSD(T) on a cluster": 3.28, "HSE06-D3(BJ)": 3.07, "rev-vdW-DF2": 2.54, "RPBE": 2.76, "ωB97M-V": 3.33}], "agreement": {"margin": 0.03, "all methods but RPBE and CCSD(T) on a cluster": {"on_each_member's_sign": {"agree": 2, "disagree": 0}, "on_each_pair's_order": {"agree": 1, "disagree": 0}}, "all methods": {"on_each_member's_sign": {"agree": 2, "disagree": 0}, "on_each_pair's_order": {"agree": 1, "disagree": 0}}, "HSE06-D3(BJ) against r²SCAN+rVV10": {"on_each_member's_sign": {"agree": 2, "disagree": 0}, "on_each_pair's_order": {"agree": 1, "disagree": 0}, "mean_difference": 0.36, "mean_absolute_difference_as_percent_of_the_mean_size": 12.3, "mean_absolute_difference_in_changes_between_members_as_percent_of_their_mean_size": 37.5}, "rev-vdW-DF2 against r²SCAN+rVV10": {"on_each_member's_sign": {"agree": 2, "disagree": 0}, "on_each_pair's_order": {"agree": 1, "disagree": 0}, "mean_difference": -0.17, "mean_absolute_difference_as_percent_of_the_mean_size": 5.8, "mean_absolute_difference_in_changes_between_members_as_percent_of_their_mean_size": 37.5}, "RPBE against r²SCAN+rVV10": {"on_each_member's_sign": {"agree": 2, "disagree": 0}, "on_each_pair's_order": {"agree": 1, "disagree": 0}, "mean_difference": 0.18, "mean_absolute_difference_as_percent_of_the_mean_size": 6.5, "mean_absolute_difference_in_changes_between_members_as_percent_of_their_mean_size": 118.8}}}, {"quantity": "the largest rise on the whole way from the reactants to the products, any desorption included, in eV", "methods_and_checks": ["Plane-wave PAW DFT on slabs in the DFT code, with no zero-point terms. A learned potential proposed the structures, r²SCAN+rVV10 converged them, and any other method is a single point on those. Where 17 saddles from the same search were set against experiments, mostly for small molecules on silicon and metals, r²SCAN+rVV10's energy from the gas was off by 0.38 eV on average (70% of their mean size), and too low in 16. Against seven measured activation energies of eliminations from silanes, halodisilanes and germanes in the gas, r²SCAN+rVV10 with zero-point terms was off by 0.18 eV on average (8%), and missed our mark on the changes between like reactions (0.28 eV off, or about 100% of their mean size). On those molecules ωB97M-V (7%) and CCSD(T) (5%) met our marks. The highest step of one atom's removal didn't predict the measured activation energies of eight whole etches of Si and SiO₂, and missed our mark. Three of those, all by halogens or their atoms, had a stage for which no path to a stable product was found, and the other five were off by 0.8 eV on average (about 80%). RPBE has no dispersion term, so can put a state that dispersion binds, as it does a large adsorbed molecule, far too high. The methods' agreement is therefore also counted without it. A value “on a cluster” is a hybrid's on the slab, corrected to the named method on a cluster that is cut from it, and so isn't independent of that hybrid's."], "members": [{"member": "amorphous SiO₂ with 4.1 F per nm²; site 2; (*O)SiF₃; bond to *O (a back bond)", "note": "Its own record lists a doubt.", "r²SCAN+rVV10": 3.09, "HSE06-D3(BJ)": 3.51, "rev-vdW-DF2": 2.98, "RPBE": 3.58}, {"member": "α-quartz SiO₂(0001) with 9.7 F per nm²; site 1; (*O)SiF₃; bond to *O (a back bond)", "note": "Its own record lists a doubt.", "r²SCAN+rVV10": 2.77, "CCSD(T) on a cluster": 3.28, "HSE06-D3(BJ)": 3.07, "rev-vdW-DF2": 2.54, "RPBE": 2.89, "ωB97M-V": 3.33}], "agreement": {"margin": 0.03, "all methods but RPBE and CCSD(T) on a cluster": {"on_each_member's_sign": {"agree": 2, "disagree": 0}, "on_each_pair's_order": {"agree": 1, "disagree": 0}}, "all methods": {"on_each_member's_sign": {"agree": 2, "disagree": 0}, "on_each_pair's_order": {"agree": 1, "disagree": 0}}, "HSE06-D3(BJ) against r²SCAN+rVV10": {"on_each_member's_sign": {"agree": 2, "disagree": 0}, "on_each_pair's_order": {"agree": 1, "disagree": 0}, "mean_difference": 0.36, "mean_absolute_difference_as_percent_of_the_mean_size": 12.3, "mean_absolute_difference_in_changes_between_members_as_percent_of_their_mean_size": 37.5}, "rev-vdW-DF2 against r²SCAN+rVV10": {"on_each_member's_sign": {"agree": 2, "disagree": 0}, "on_each_pair's_order": {"agree": 1, "disagree": 0}, "mean_difference": -0.17, "mean_absolute_difference_as_percent_of_the_mean_size": 5.8, "mean_absolute_difference_in_changes_between_members_as_percent_of_their_mean_size": 37.5}, "RPBE against r²SCAN+rVV10": {"on_each_member's_sign": {"agree": 2, "disagree": 0}, "on_each_pair's_order": {"agree": 1, "disagree": 0}, "mean_difference": 0.305, "mean_absolute_difference_as_percent_of_the_mean_size": 10.4, "mean_absolute_difference_in_changes_between_members_as_percent_of_their_mean_size": 115.6}}}, {"quantity": "the saddle's energy from the gas, in eV", "methods_and_checks": ["Plane-wave PAW DFT on slabs in the DFT code, with no zero-point terms. A learned potential proposed the structures, r²SCAN+rVV10 converged them, and any other method is a single point on those. Where 17 saddles from the same search were set against experiments, mostly for small molecules on silicon and metals, r²SCAN+rVV10's energy from the gas was off by 0.38 eV on average (70% of their mean size), and too low in 16. Against seven measured activation energies of eliminations from silanes, halodisilanes and germanes in the gas, r²SCAN+rVV10 with zero-point terms was off by 0.18 eV on average (8%), and missed our mark on the changes between like reactions (0.28 eV off, or about 100% of their mean size). On those molecules ωB97M-V (7%) and CCSD(T) (5%) met our marks. The highest step of one atom's removal didn't predict the measured activation energies of eight whole etches of Si and SiO₂, and missed our mark. Three of those, all by halogens or their atoms, had a stage for which no path to a stable product was found, and the other five were off by 0.8 eV on average (about 80%). RPBE has no dispersion term, so can put a state that dispersion binds, as it does a large adsorbed molecule, far too high. The methods' agreement is therefore also counted without it. A value “on a cluster” is a hybrid's on the slab, corrected to the named method on a cluster that is cut from it, and so isn't independent of that hybrid's."], "members": [{"member": "amorphous SiO₂ with 4.1 F per nm²; site 2; (*O)SiF₃; bond to *O (a back bond)", "note": "Its own record lists a doubt.", "r²SCAN+rVV10": 2.85, "HSE06-D3(BJ)": 3.3, "rev-vdW-DF2": 2.81, "RPBE": 3.58}, {"member": "α-quartz SiO₂(0001) with 9.7 F per nm²; site 1; (*O)SiF₃; bond to *O (a back bond)", "note": "Its own record lists a doubt.", "r²SCAN+rVV10": 2.52, "CCSD(T) on a cluster": 3.05, "HSE06-D3(BJ)": 2.84, "rev-vdW-DF2": 2.36, "RPBE": 2.89, "ωB97M-V": 3.1}], "agreement": {"margin": 0.03, "all methods but RPBE and CCSD(T) on a cluster": {"on_each_member's_sign": {"agree": 2, "disagree": 0}, "on_each_pair's_order": {"agree": 1, "disagree": 0}}, "all methods": {"on_each_member's_sign": {"agree": 2, "disagree": 0}, "on_each_pair's_order": {"agree": 1, "disagree": 0}}, "HSE06-D3(BJ) against r²SCAN+rVV10": {"on_each_member's_sign": {"agree": 2, "disagree": 0}, "on_each_pair's_order": {"agree": 1, "disagree": 0}, "mean_difference": 0.385, "mean_absolute_difference_as_percent_of_the_mean_size": 14.3, "mean_absolute_difference_in_changes_between_members_as_percent_of_their_mean_size": 39.4}, "rev-vdW-DF2 against r²SCAN+rVV10": {"on_each_member's_sign": {"agree": 2, "disagree": 0}, "on_each_pair's_order": {"agree": 1, "disagree": 0}, "mean_difference": -0.1, "mean_absolute_difference_as_percent_of_the_mean_size": 3.7, "mean_absolute_difference_in_changes_between_members_as_percent_of_their_mean_size": 36.4}, "RPBE against r²SCAN+rVV10": {"on_each_member's_sign": {"agree": 2, "disagree": 0}, "on_each_pair's_order": {"agree": 1, "disagree": 0}, "mean_difference": 0.55, "mean_absolute_difference_as_percent_of_the_mean_size": 20.5, "mean_absolute_difference_in_changes_between_members_as_percent_of_their_mean_size": 109.1}}}, {"quantity": "the adsorption energy, in eV", "methods_and_checks": ["Plane-wave PAW DFT on slabs in the DFT code, with no zero-point terms. A learned potential proposed the structures, r²SCAN+rVV10 converged them, and any other method is a single point on those. Where 17 saddles from the same search were set against experiments, mostly for small molecules on silicon and metals, r²SCAN+rVV10's energy from the gas was off by 0.38 eV on average (70% of their mean size), and too low in 16. Against seven measured activation energies of eliminations from silanes, halodisilanes and germanes in the gas, r²SCAN+rVV10 with zero-point terms was off by 0.18 eV on average (8%), and missed our mark on the changes between like reactions (0.28 eV off, or about 100% of their mean size). On those molecules ωB97M-V (7%) and CCSD(T) (5%) met our marks. The highest step of one atom's removal didn't predict the measured activation energies of eight whole etches of Si and SiO₂, and missed our mark. Three of those, all by halogens or their atoms, had a stage for which no path to a stable product was found, and the other five were off by 0.8 eV on average (about 80%). RPBE has no dispersion term, so can put a state that dispersion binds, as it does a large adsorbed molecule, far too high. The methods' agreement is therefore also counted without it. A value “on a cluster” is a hybrid's on the slab, corrected to the named method on a cluster that is cut from it, and so isn't independent of that hybrid's."], "members": [{"member": "amorphous SiO₂ with 4.1 F per nm²; site 2; (*O)SiF₃; bond to *O (a back bond)", "note": "Its own record lists a doubt.", "r²SCAN+rVV10": -0.24, "CCSD(T) on a cluster": -0.19, "HSE06-D3(BJ)": -0.21, "rev-vdW-DF2": -0.17, "RPBE": 0.12, "ωB97M-V on a cluster": -0.21}, {"member": "α-quartz SiO₂(0001) with 9.7 F per nm²; site 1; (*O)SiF₃; bond to *O (a back bond)", "note": "Its own record lists a doubt.", "r²SCAN+rVV10": -0.24, "CCSD(T) on a cluster": -0.23, "HSE06-D3(BJ)": -0.22, "rev-vdW-DF2": -0.18, "RPBE": 0.13, "ωB97M-V": -0.23}], "agreement": {"margin": 0.03, "all methods but CCSD(T) on a cluster and RPBE and ωB97M-V on a cluster": {"on_each_member's_sign": {"agree": 2, "disagree": 0}, "on_each_pair's_order": {"agree": 0, "disagree": 0, "too_close_to_tell": 1}}, "all methods": {"on_each_member's_sign": {"agree": 0, "disagree": 2}, "on_each_pair's_order": {"agree": 0, "disagree": 0, "too_close_to_tell": 1}}, "HSE06-D3(BJ) against r²SCAN+rVV10": {"on_each_member's_sign": {"agree": 2, "disagree": 0}, "on_each_pair's_order": {"agree": 0, "disagree": 0, "too_close_to_tell": 1}, "mean_difference": 0.025, "mean_absolute_difference_as_percent_of_the_mean_size": 10.4, "mean_absolute_difference_in_changes_between_members_as_percent_of_their_mean_size": null}, "rev-vdW-DF2 against r²SCAN+rVV10": {"on_each_member's_sign": {"agree": 2, "disagree": 0}, "on_each_pair's_order": {"agree": 0, "disagree": 0, "too_close_to_tell": 1}, "mean_difference": 0.065, "mean_absolute_difference_as_percent_of_the_mean_size": 27.1, "mean_absolute_difference_in_changes_between_members_as_percent_of_their_mean_size": null}, "CCSD(T) on a cluster against r²SCAN+rVV10": {"on_each_member's_sign": {"agree": 2, "disagree": 0}, "on_each_pair's_order": {"agree": 0, "disagree": 0, "too_close_to_tell": 1}, "mean_difference": 0.03, "mean_absolute_difference_as_percent_of_the_mean_size": 12.5, "mean_absolute_difference_in_changes_between_members_as_percent_of_their_mean_size": null}, "RPBE against r²SCAN+rVV10": {"on_each_member's_sign": {"agree": 0, "disagree": 2}, "on_each_pair's_order": {"agree": 0, "disagree": 0, "too_close_to_tell": 1}, "mean_difference": 0.365, "mean_absolute_difference_as_percent_of_the_mean_size": 152.1, "mean_absolute_difference_in_changes_between_members_as_percent_of_their_mean_size": null}}}, {"quantity": "the reaction energy, in eV", "methods_and_checks": ["Plane-wave PAW DFT on slabs in the DFT code, with no zero-point terms. A learned potential proposed the structures, r²SCAN+rVV10 converged them, and any other method is a single point on those. Where 17 saddles from the same search were set against experiments, mostly for small molecules on silicon and metals, r²SCAN+rVV10's energy from the gas was off by 0.38 eV on average (70% of their mean size), and too low in 16. Against seven measured activation energies of eliminations from silanes, halodisilanes and germanes in the gas, r²SCAN+rVV10 with zero-point terms was off by 0.18 eV on average (8%), and missed our mark on the changes between like reactions (0.28 eV off, or about 100% of their mean size). On those molecules ωB97M-V (7%) and CCSD(T) (5%) met our marks. The highest step of one atom's removal didn't predict the measured activation energies of eight whole etches of Si and SiO₂, and missed our mark. Three of those, all by halogens or their atoms, had a stage for which no path to a stable product was found, and the other five were off by 0.8 eV on average (about 80%). RPBE has no dispersion term, so can put a state that dispersion binds, as it does a large adsorbed molecule, far too high. The methods' agreement is therefore also counted without it. A value “on a cluster” is a hybrid's on the slab, corrected to the named method on a cluster that is cut from it, and so isn't independent of that hybrid's."], "members": [{"member": "amorphous SiO₂ with 4.1 F per nm²; site 2; (*O)SiF₃; bond to *O (a back bond)", "note": "Its own record lists a doubt. It's to the lowest product found. The path's own is +1.42 eV in r²SCAN+rVV10.", "r²SCAN+rVV10": 1.29, "CCSD(T) on a cluster": 1.38, "HSE06-D3(BJ)": 1.31, "rev-vdW-DF2": 1.19, "RPBE": 1.13, "ωB97M-V on a cluster": 1.32}, {"member": "α-quartz SiO₂(0001) with 9.7 F per nm²; site 1; (*O)SiF₃; bond to *O (a back bond)", "note": "Its own record lists a doubt.", "r²SCAN+rVV10": 1.51, "CCSD(T) on a cluster": 1.58, "HSE06-D3(BJ)": 1.5, "rev-vdW-DF2": 1.33, "RPBE": 1.02, "ωB97M-V": 1.51}], "agreement": {"margin": 0.03, "all methods but CCSD(T) on a cluster and RPBE and ωB97M-V on a cluster": {"on_each_member's_sign": {"agree": 2, "disagree": 0}, "on_each_pair's_order": {"agree": 1, "disagree": 0}}, "all methods": {"on_each_member's_sign": {"agree": 2, "disagree": 0}, "on_each_pair's_order": {"agree": 0, "disagree": 1}}, "HSE06-D3(BJ) against r²SCAN+rVV10": {"on_each_member's_sign": {"agree": 2, "disagree": 0}, "on_each_pair's_order": {"agree": 1, "disagree": 0}, "mean_difference": 0.005, "mean_absolute_difference_as_percent_of_the_mean_size": 1.1, "mean_absolute_difference_in_changes_between_members_as_percent_of_their_mean_size": 13.6}, "rev-vdW-DF2 against r²SCAN+rVV10": {"on_each_member's_sign": {"agree": 2, "disagree": 0}, "on_each_pair's_order": {"agree": 1, "disagree": 0}, "mean_difference": -0.14, "mean_absolute_difference_as_percent_of_the_mean_size": 10.0, "mean_absolute_difference_in_changes_between_members_as_percent_of_their_mean_size": 36.4}, "CCSD(T) on a cluster against r²SCAN+rVV10": {"on_each_member's_sign": {"agree": 2, "disagree": 0}, "on_each_pair's_order": {"agree": 1, "disagree": 0}, "mean_difference": 0.08, "mean_absolute_difference_as_percent_of_the_mean_size": 5.7, "mean_absolute_difference_in_changes_between_members_as_percent_of_their_mean_size": 9.1}, "RPBE against r²SCAN+rVV10": {"on_each_member's_sign": {"agree": 2, "disagree": 0}, "on_each_pair's_order": {"agree": 0, "disagree": 1}, "mean_difference": -0.325, "mean_absolute_difference_as_percent_of_the_mean_size": 23.2, "mean_absolute_difference_in_changes_between_members_as_percent_of_their_mean_size": 150.0}}}]}